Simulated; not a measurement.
{"formula": "K2Zr(IO3)6", "space_group": "R-3", "property": "spin–orbit splittings at the band edges", "method": {"name": "r²SCAN with spin–orbit coupling", "program": "dft", "known_error": "In our tests on 11 semiconductors with no atom heavier than tellurium, r²SCAN's split-off energies were typically 5% under the measured ones (in Carrier and Wei, arXiv:cond-mat/0403409), while its gaps are usually too narrow, and its spin splittings have had only one test against measurement (Sakano et al., arXiv:1205.3005)."}, "notes": ["The bands, and so the gap, were made self-consistent with spin–orbit coupling, with no atom moved.", "The crystal has an inversion, which with time reversal keeps every level twofold, so no band's spins are split.", "Coordinates of k are in the reciprocal axes of the conventional cell.", "The remaining notes are on the crystal's structure and ground state.", "The gap in r²SCAN is typically 20 to 30% too narrow, by our tests."], "values": {"r²SCAN_gap_without_the_coupling_eV": 3.86, "r²SCAN_gap_with_the_coupling_eV": 3.81, "valence_top_at": "Γ", "conduction_bottom_at": "near k = (0, 0.88, 0.5)", "valence_spin_splitting_meV": 0, "valence_spin_splitting_coefficient_α_eV_Å": 0, "conduction_spin_splitting_meV": 0, "conduction_spin_splitting_coefficient_α_eV_Å": 0}, "structure": {"cell": {"a": 11.453, "c": 11.488}, "sites": [["K", "6c", 0, 0, 0.3277], ["Zr", "3a", 0, 0, 0], ["I", "18f", 0.0094, 0.3936, 0.7814], ["O", "18f", 0.0498, 0.5772, 0.3555], ["O", "18f", 0.0538, 0.1625, 0.1115], ["O", "18f", 0.0738, 0.552, 0.1166]], "relaxed_in": "r²SCAN", "starting_structure": "a calculated one from the Materials Cloud three-dimensional crystals database, as copied in the data set Massive Atomic Diversity"}, "ground_state": {"method": "r²SCAN", "program": "dft", "energy_above_hull_meV_per_atom": 0, "magnetic_order": "none"}, "notes_on_the_results": {"notes": ["Without the coupling, the conduction edge at the zone-boundary point k = (0, 1, 0.5) has three levels within 151 meV. With it, the second pair of levels there lies 80 meV higher than the first, and the third 206 meV higher. The closest fit to one threefold level has a split-off energy of 134 meV, with the reverse of the coupling's sign in p orbitals. That doesn't count as a value, since the fit misses one of the levels by 24 meV.", "Without the coupling, the valence edge isn't a threefold level that lies clear of the other bands, so it gets no split-off energy."]}, "run_times": {"this_property": ["r²SCAN+SOC single point with band energies (27 atoms, 3×3×3 k-mesh, with a search for the band edges over many further k-points): 18 s on 16 vCPUs (AMD EPYC)."]}}